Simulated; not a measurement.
{"formula": "MgCuAs", "space_group": "Pnma", "property": "refractive index and optical absorption", "method": {"name": "r²SCAN by independent particles, moved to HSE06's gap, without excitons, local fields, phonons or spin–orbit coupling", "program": "dft", "known_error": "In our tests on 54 crystals with direct gaps over 1.2 eV, it missed the refractive index measured below the gap by 3% on average, while Abbe numbers were about a quarter too high, and absorption near the edge was often only half the measured."}, "notes": ["The onsets share the error of HSE06's gap. In our tests on 80 compounds of Cu or Ag, HSE06 missed the measured gap by 0.35 eV on average, and was usually too narrow."], "caution": "Some of these results are doubtful; see the notes after them.", "values": {"refractive_index_at_long_wavelengths": 3.88, "electronic_permittivity": 15.0, "refractive_index_at_589_nm": 4.72, "refractive_index_at_589_nm_by_polarisation": {"along a": 4.83, "along b": 4.31, "along c": 5.02}, "birefringence_at_long_wavelengths": 0.177, "birefringence_at_589_nm": 0.713, "abbe_number": null, "onset_of_direct_absorption_at_1_per_μm_eV": 0.62, "onset_above_band_gap_eV": 0.18, "onset_of_direct_absorption_at_10_per_μm_eV": 1.93, "direct_absorption_at_589_nm_per_μm": 19, "efficiency_of_an_ideal_solar_cell_0.5_μm_thick_by_direct_absorption_percent": 10.2}, "structure": {"cell": {"a": 13.443, "b": 3.956, "c": 7.347}, "sites": [["Mg", "4c", 0.1071, 0.25, 0.0575], ["Mg", "4c", 0.358, 0.25, 0.1725], ["Cu", "4c", 0.0665, 0.25, 0.4298], ["Cu", "4c", 0.3154, 0.25, 0.8012], ["As", "4c", 0.2532, 0.25, 0.4795], ["As", "4c", 0.5004, 0.25, 0.7491]], "relaxed_in": "r²SCAN", "starting_structure": "a measured one from the Crystallography Open Database"}, "ground_state": {"method": "r²SCAN", "program": "dft", "energy_above_hull_meV_per_atom": 18, "magnetic_order": "none"}, "notes_on_the_results": {"notes": ["Every transition is moved up by 0.29 eV, which makes the least direct gap 0.54 eV, as in HSE06. The band gap in HSE06 is 0.44 eV, and without phonons nothing is absorbed between the two.", "The transition across r²SCAN's least direct gap, at Γ, is allowed: its Kane energy 2|p|²/m is 2.96 eV, as a mean over polarisations (0.00 along a, 8.9 along b and 0.00 along c).", "Some polarisation reaches 1 per μm at 0.55 eV, and at 1.33 eV all of them do, a spread of 0.78 eV. By axis, it is first reached at 0.75 eV along a, 0.55 eV along b and 1.33 eV along c.", "Up to 8 eV, the mean ε₂, smoothed by 0.1 eV, has a peak of 20 at 3.4 eV.", "Light of 589 nm lies above the direct gap, so the index there is the real part of a complex one, which we haven't tested and which can change fast with the wavelength. The mean index rises by 0.0640 from 656 to 486 nm, for an Abbe number of 58.1, which doesn't count, since the crystal absorbs at or near those wavelengths.", "Sunlight (AM1.5G) offers 66.8 mA/cm² above the band gap of 0.44 eV, of which a film 500 nm thick on a mirror, with no reflection at its front, absorbs 59.5 by direct transitions. With only the radiative loss of a perfect absorber with that gap, a film's efficiency would be 10.2%. That is as uncertain as the absorption near the edge.", "The shift exceeds the gap that it corrects, so the strength of the absorption near the edge is uncertain.", "The remaining notes are on the crystal's structure and ground state.", "In r²SCAN, a gap as narrow as this crystal's is often half the real one, or less."]}, "run_times": {"this_property": ["HSE06 single point with band energies, 2 runs (24 atoms, 40 k-points, bands at 4 k-points): 57 to 66 s each on 32 vCPUs (AMD EPYC).", "r²SCAN single point with independent-particle optics, 2 runs (24 atoms, 84 k-points): 60 s (1 k-point for the optics, 29 empty bands) and 59 min (80 empty bands, k·p interpolation between the k-points) on 4 vCPUs (AMD EPYC).", "Together these used 5.1 vCPU-hours."]}}